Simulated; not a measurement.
{"series": "The residual resistivity of Ta (bcc) with Sn on sites of Ta", "what_changes": "their number", "about": "These values are gathered from the members' own records, and the series may have further members that aren't given here. A pair of members is compared in the methods that have both. The methods disagree on it if two put it in opposite orders, each by more than any stated margin, and it's otherwise too close to tell if one is within that margin. Signs are counted likewise. A percentage is null where the mean size is within the margin. Agreement between methods doesn't show that they're right.", "quantities": [{"quantity": "the residual resistivity, in µΩ·cm", "methods_and_checks": ["The Kubo–Greenwood formula on plane-wave DFT in VASP, with our own extrapolation from an added scattering rate η to none, in three random supercells of about 200 sites, with their atoms at rest after relaxations by a learned potential and then PBEsol. The cells' scatter leaves a value unsure by several per cent or more, in all the methods alike, so close members' order is unsure. We didn't calculate whether a crystal would hold so much disorder. We compared about 680 of our results with about 3 defects for each 100 sites, in PBEsol, with the dilute limit by another method and program, which they needn't match exactly. In hosts with ample carriers, about 530 defects with no spin gave a median of 0.99 times that limit, with four fifths between 0.78 and 1.22 times, and all between 0.3 and 2.5. Another 70 weak scatterers, whose limit is under 5 µΩ·cm, gave 0.8 to 2.3 times, and 34 that were run with spin 0.2 to 1.9. In semimetals and other hosts with few carriers, 46 gave 0.1 to 3.3 times. That leaves out the cases that we call unresolved and ten whose guests lay in another place, and no larger amount was compared. The functionals share these errors, so their spread is no bound on them. This method narrowly passed its lab check on crystals. r²SCAN (or PBEsol, for three with moments) was off by a factor of 1.32 on average, where our limit for passing is 1.35, against the measured residual resistivities of 21 crystals with 2 to 26% of vacancies or solutes. It gave 0.6 to 1.3 times the measured value, but 3.5 times for one nitride whose perfect crystal is unstable. It put in the right order all ten pairs that differ only in amount, and whose measured values differ by over 20%. None had interstitials or exchanged atoms, and none was of NiAl, TiN, Ru, Mo, Rh or Ir."], "members": [{"member": "3.0 for each 100 of all its sites", "r²SCAN": 20.5, "PBEsol": 19.9, "LDA": 19.7}, {"member": "6.0 for each 100 of all its sites", "r²SCAN": 42.7, "PBEsol": 40.6, "LDA": 39.6}, {"member": "12.0 for each 100 of all its sites", "r²SCAN": 83.0, "PBEsol": 78.9, "LDA": 77.2}], "agreement": {"margin": 2.0, "all methods": {"on_each_member's_sign": {"agree": 3, "disagree": 0}, "on_each_pair's_order": {"agree": 3, "disagree": 0}}, "PBEsol against r²SCAN": {"on_each_member's_sign": {"agree": 3, "disagree": 0}, "on_each_pair's_order": {"agree": 3, "disagree": 0}, "mean_difference": -2.27, "mean_absolute_difference_as_percent_of_the_mean_size": 4.7, "mean_absolute_difference_in_changes_between_members_as_percent_of_their_mean_size": 5.6}, "LDA against r²SCAN": {"on_each_member's_sign": {"agree": 3, "disagree": 0}, "on_each_pair's_order": {"agree": 3, "disagree": 0}, "mean_difference": -3.23, "mean_absolute_difference_as_percent_of_the_mean_size": 6.6, "mean_absolute_difference_in_changes_between_members_as_percent_of_their_mean_size": 8.0}}}]}